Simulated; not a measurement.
{"formula": "MgCoAs", "space_group": "Pnma", "property": "orbital make-up of the electronic states", "method": {"name": "r²SCAN, with Löwdin's projections of the states", "program": "our DFT code", "known_error": "In our tests on 61 crystals, our DFT code and VASP agreed within 0.05 eV on a centre and 1 point on a share nine times in ten, but another choice of orbitals often changes a share by 10 to 60% of itself, and typically moves a centre by 0.1 eV, or by 0.3 for an early metal's d and 0.7 for a metal's p."}, "notes": ["Our DFT code projects the states on free atoms' orbitals, made orthogonal by Löwdin's method, and our own script averages over energy, so counts and shares are approximate.", "A shell's centre is the mean energy of the middle 80% of its filled states, over all its element's atoms, and its marks are the means around their 10% and 90% points. Its count includes its share of the bonds, so a formally empty shell has one too.", "Energies are from the Fermi level, and states are counted down to −12 eV, or −17 for As 4s and As 4p. A shell may have gaps between its marks, so its centre is a mean and needn't be a level. Weight in a distant band can pull a mark far out, and the centre too.", "Densities of states are of both spins, and are converged to about 5%, except beside narrow peaks and in dips. Those at the Fermi level are averaged over about 0.1 eV, so beside a steep edge they take in its tail.", "The rest of the states lies in shells that aren't named, such as most elements' outer s, or in no orbital, as between the atoms. Most metals' empty p shells aren't projected on, so their neighbours' counts and shares take in part of that weight.", "The remaining notes are on the crystal's structure and ground state.", "r²SCAN puts the magnetic metals Cr, Fe and Co too low in energy beside many of their compounds, so one that has been made can seem unstable, most of all where that element is among its competing phases.", "r²SCAN can give a metal moments that are too large, or that the real one lacks, and can choose the wrong order."], "caution": "The crystal's structure or ground state is in some doubt; see the notes after the results.", "values": {"filled_shells": {"Co 3d": {"electrons_per_atom": 8.0, "centre_eV": -1.91, "lower_mark_eV": -4.1, "upper_mark_eV": -0.6}, "As 4s": {"electrons_per_atom": 1.7, "centre_eV": -12.36, "lower_mark_eV": -13.2, "upper_mark_eV": -8.5}, "As 4p": {"electrons_per_atom": 4.3, "centre_eV": -4.64, "lower_mark_eV": -6.7, "upper_mark_eV": -1.9}}, "states_at_the_fermi_level_per_eV_per_atom": 0.46, "mean_states_per_eV_per_atom_in_ranges_from_the_fermi_level": {"−1.5 to 0 eV": 0.85, "−0.3 to 0 eV": 0.53, "0 to 0.3 eV": 0.42, "0 to 1.5 eV": 0.43}, "shares_at_the_fermi_level_percent": {"Co 3d": 66, "As 4p": 22, "As 4s": 2, "the rest": 10}, "states_at_the_fermi_level_per_eV_per_atom_of_its_element": {"Co 3d": 0.91, "As 4s": 0.025, "As 4p": 0.29}}, "structure": {"cell": {"a": 6.461, "b": 3.953, "c": 6.887}, "sites": [["Mg", "4c", 0.0045, 0.25, 0.1832], ["Co", "4c", 0.144, 0.25, 0.5558], ["As", "4c", 0.2829, 0.25, 0.8808]], "relaxed_in": "r²SCAN", "starting_structure": "a calculated one from the Alexandria database"}, "ground_state": {"method": "r²SCAN", "program": "our DFT code", "energy_above_hull_meV_per_atom": 131, "magnetic_order": "antiferromagnetic"}, "repeats": [{"of": "the analysis of the shells", "report": ["Our own script projected VASP's r²SCAN states of our DFT code's structure on free atoms' orbitals, made orthogonal by Löwdin's method, so counts and shares are approximate.", "Filled states per atom, of the shells that this analysis covers, with their centre, and in brackets their mean energies around the 10% and the 90% mark: Co 3d, 8.1 electrons at −1.91 eV (−4.13 to −0.63); As 4s, 1.7 electrons at −12.39 eV (−13.25 to −8.78); As 4p, 4.3 electrons at −4.64 eV (−6.66 to −1.90).", "Energies are from the Fermi level, and states are counted down to −12 eV, or −17 for As 4s and As 4p. A shell may have gaps between its marks, and a little weight in a distant band can pull either one far out."]}, {"of": "the analysis of the Fermi level", "report": ["Our own script projected VASP's r²SCAN states of our DFT code's structure on free atoms' orbitals, made orthogonal by Löwdin's method, so counts and shares are approximate.", "States at the Fermi level, per eV and per atom of each element: Co 3d 0.906, As 4s 0.024 and As 4p 0.295. So the states there are 66% Co 3d, 2% As 4s, 22% As 4p and 10% in other orbitals.", "All the states, of both spins, per eV and atom: 0.455 at the Fermi level. Below it they average 0.530 over 0.3 eV and 0.844 over 1.5 eV, and above it 0.420 and 0.425.", "Within 1.5 eV of the Fermi level, and averaged over about 0.1 eV, that density is highest (1.41) at the lower end of that range. It is lowest (0.12) at the upper end of that range."]}], "notes_on_the_results": {"notes": ["Within 1.5 eV of the Fermi level the density of states, per eV and atom and averaged over about 0.1 eV, is highest (1.40) at the lower end of that range. Within 1.5 eV of the Fermi level it is lowest (0.12) at the upper end of that range.", "The remaining notes are on the crystal's structure and ground state.", "Another structure of this formula, one from Alexandria in space group P4/nmm, lies 26 meV per atom below the crystal."]}, "run_times": {"this_property": ["Our DFT code, r²SCAN single point with density of states (12 atoms, 270 k-points, 1,700-point k-mesh for the density of states, spin-polarised): 1.7 min on 16 vCPUs (AMD EPYC)."]}}